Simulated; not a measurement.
{"formula": "ScSnF5", "space_group": "C2/c", "property": "elastic stiffness", "method": {"name": "r²SCAN, from the stresses under small strains with the atoms relaxed, at 0 K", "program": "dft", "known_error": "In our tests of r²SCAN on semiconductors and insulators without moments, the bulk modulus was typically 6% from the measured one (167 crystals), and the shear modulus 4%, mostly too high (57)."}, "notes": ["The values leave out spin–orbit coupling.", "The remaining notes are on the crystal's structure and ground state.", "The gap of a halide in r²SCAN is typically 25 to 35% too narrow, by our tests."], "caution": "Some of these results are doubtful; see the notes after them.", "structure": {"cell": {"a": 8.151, "b": 7.358, "c": 7.788, "beta": 105.13}, "sites": [["Sc", "4a", 0, 0, 0], ["Sn", "4e", 0, 0.5266, 0.25], ["F", "4e", 0, 0.0774, 0.25], ["F", "8f", 0.0662, 0.2558, 0.6008], ["F", "8f", 0.2442, 0.0683, 0.0531]], "relaxed_in": "r²SCAN", "starting_structure": "a calculated one from the Alexandria database"}, "values": {"bulk_modulus_GPa": null, "shear_modulus_GPa": null, "young_modulus_GPa": null, "poisson_ratio": null, "elastically_stable": null, "elastic_constants_GPa": null, "density_g_per_cm3": 3.81}, "ground_state": {"method": "r²SCAN", "program": "dft", "energy_above_hull_meV_per_atom": 35, "magnetic_order": "none"}, "notes_on_the_results": {"notes": ["A strain of about 1% moves atoms by up to 0.35 Å, too far for the stresses to be taken as linear in it, so there are no reliable elastic constants. The crystal is very soft along that motion, or unstable. Atoms of the site F3, counting that element's sites in the structure's order, move furthest, one of them roughly along [012], under the strain ε₁ = −0.1%, ε₃ = +0.1%, ε₄ = −0.1%, ε₅ = −1.5%, ε₆ = +1.5% (x along a and y in the plane of a and b).", "A linear fit to the stresses all the same gives, in GPa, C₁₁ = 43.1, C₁₂ = 9.0, C₁₃ = 10.2, C₂₂ = 41.4, C₂₃ = 20.5, C₃₃ = 99.1, C₄₄ = 15.5, C₅₅ = 31.2, C₆₆ = −9.1, C₁₅ = 30.6, C₂₅ = −8.9, C₃₅ = −11.2, C₄₆ = 13.7 (atoms relaxed under strains of about 1%, x along a and y in the plane of a and b). By those the crystal would be mechanically unstable, but such a fit can't show that it is. These numbers may be far off, and don't count as results.", "The remaining notes are on the crystal's structure and ground state.", "The crystal's relaxation moved far from the starting structure."]}, "run_times": {"this_property": ["r²SCAN relaxation in a fixed cell for the elastic constants, 8 runs (14 atoms, 96 k-points): from 12 s (5 steps) to 29 s (8 steps) on 16 vCPUs (AMD EPYC), summing to 2.6 min."]}}